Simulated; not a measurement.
{"conductor": "NbP (TaAs type)", "space_group": "I4_1md (109)", "shape": "a free-standing (112) film whose faces are the two unlike sides of one cut, with the upper ending in Nb", "atoms_in_the_bare_cut's_repeat": "Nb10P10", "cover_on_the_upper_face": "N", "nominal_thickness_nm_at_r²SCAN's_lattice": 1.09, "series": ["The (112) films of NbP (TaAs type) whose faces are the two unlike sides of one cut, with the upper ending in Nb, with N on the upper face", "Covers on the 1.09 nm (112) film of NbP (TaAs type) whose faces are the two unlike sides of one cut, with the upper ending in Nb"], "about": "The ballistic conductance counts the channels that are open along the current, with the atoms at rest. It's the most that this perfect periodic structure could pass, with ideal contacts, and isn't a resistivity: a real line conducts far less once it's longer than a mean free path, and roughness can scatter its surface's states most.", "method": "Plane-wave PAW DFT in VASP, in r²SCAN, PBEsol, RPBE and PBEsol+SOC, at 450 eV, with the datasets N, P and Nb_pv, about 13 Å of vacuum and no dipole correction. The structure is r²SCAN's, and in PBEsol and RPBE it's scaled evenly to that method's own bulk volume, without being relaxed again. PBEsol+SOC adds spin–orbit coupling to PBEsol's converged potential, without further self-consistency. The self-consistent run, which gives the work function, has a Gaussian smearing of 0.06 eV, and k-points that span 60 Å or more. In its fixed potential we took the bands and their slopes at 260 k-points in r²SCAN. Our own script then continued each level linearly across its cell of that mesh, found the chemical potential at 300 K, and averaged the number of open channels over the electrons' energies. The bulk's values are calculated likewise, along the same direction, with our tests' finer mesh and shorter step, which may still leave them a few per cent too high. The nominal thickness is that of a layer that holds the conductor's atoms at the bulk's mean volume for an atom. The adsorption energy is over the bare film and half of a molecule of N2, at 0 K and with no zero-point energy, so a negative one binds. 1 fΩ m² is 10⁻¹⁵ Ω m², and one quantum is 77.5 µS.", "structure_found_by": "It's a flat cut through the crystal. It keeps r²SCAN's bulk lattice along its plane, in the shortest repeat. PBEsol relaxed all its atoms, both as cut and from a shaken start with no symmetry. The shaken one ended no lower, to within 7 meV, so r²SCAN then relaxed the other. Longer repeats and other packings weren't searched, so it needn't be the lowest form, and a real film might reconstruct or break up. One N atom in each repeat was then set on the upper face at 6 places in turn, and the whole film was shaken and relaxed in PBEsol. Those ended up to 0.99 eV apart, and r²SCAN relaxed the lowest, in any symmetry that it nearly had and that cost it no energy. It did the same for the next that was over 0.02 eV higher, and this is the lower of the two. Other coverages, other orders and starts beneath the face weren't tried. The cover has one atom in each repeat of the bare film, or 3.4 per nm². It's perfectly ordered, so it changes the bands but scatters nothing. Its atoms lie 4.7 Å apart, in rows that are 6.2 Å apart and run at 0° to [1-10] and 90° to [11-1]. r²SCAN's relaxation has 0.1 eV of smearing, and k-points that span 40 Å or more. With those it also tried a start with parallel moments and one with mixed signs. The cell is 0.015 eV lower with moments, so it was relaxed again with them, and the other methods start from those. Each method's final run also started from larger moments, whose state is taken, with no further relaxation, if it's over 3 meV lower. Another magnetic order may be lower still. The bare film, with which it's compared, is magnetic.", "tests": "Our sums gave free electrons' exact conductance within 1% in one, two and three dimensions, but they can miscount at a node or a small gap, usually upwards, unless the mesh there is very fine. Several metals' bulk conductances are within about 1% of those that a second code, our DFT code, gave by another method, and CoSi's and CuAl2's within 3%. A finer mesh moved most tested bulks' by at most about 1%. In seven films, of Cu, Ru, Mo, NiAl, MoP, CoSi and NbAs, a cutoff of 600 eV, 5 Å more vacuum, denser k-points or a finer mesh for the bands moved r²SCAN's conductance by at most 1.1%, its excess energy by 0.4% and its work function by 0.03 eV (0.7%). ", "lab_check": "The conductance hasn't been checked against measurements. The work functions missed our check, on 24 clean faces of ten elements, in films of 1.5 nm or more, against Derry, Kern and Worth's recommended values (as arXiv:1902.07811 quotes them). On average r²SCAN's were 0.28 eV (5.9%) off, PBEsol's 0.20 eV (4.2%) and RPBE's 0.41 eV (8.7%), mostly too low, where our mark was 5%. Their changes between faces were 38 to 43% off, against a mark of 35%, though about 89% had the right sign.", "doubts": ["Some of these results are doubtful; see the notes after them."], "results": {"r²SCAN": {"ballistic_conductance_along": {"[1-10]": {"in_quanta_of_2e2_over_h_per_nm_of_width": 2.07, "per_area_of_the_cross_section_per_fOhm_m2": 0.146, "the_bulk's_per_fOhm_m2": 0.0623, "over_the_bulk's": 2.35, "over_the_bare_film's": 0.847, "quanta_with_the_chemical_potential_shifted_by_eV": {"-0.2": 1.06, "-0.1": 1.6, "+0.1": 2.48, "+0.2": 3.21}, "percent_in_the_up_spin": 54, "conductivity_over_the_bulk's_if_all_states_had_one_lifetime": 0.741}, "[11-1]": {"in_quanta_of_2e2_over_h_per_nm_of_width": 2.3, "per_area_of_the_cross_section_per_fOhm_m2": 0.163, "the_bulk's_per_fOhm_m2": 0.035, "over_the_bulk's": 4.66, "over_the_bare_film's": 0.771, "quanta_with_the_chemical_potential_shifted_by_eV": {"-0.2": 1.29, "-0.1": 1.8, "+0.1": 2.41, "+0.2": 3.17}, "percent_in_the_up_spin": 54, "conductivity_over_the_bulk's_if_all_states_had_one_lifetime": 2.66}}, "density_of_states_at_the_chemical_potential_per_eV_and_atom_of_the_conductor": 0.388, "the_bulk's_density_of_states": 0.0444, "mean_of_the_two_faces'_work_functions_eV": 4.48, "adsorption_energy_eV_per_atom": -0.94, "moments_in_the_atoms'_spheres_muB": {"least": -0.04, "most": 0.33, "sum": 0.39}}, "PBEsol": {"lengths_scaled_by": 0.9912, "ballistic_conductance_along": {"[1-10]": {"in_quanta_of_2e2_over_h_per_nm_of_width": 2.11, "per_area_of_the_cross_section_per_fOhm_m2": 0.151, "the_bulk's_per_fOhm_m2": 0.0672, "over_the_bulk's": 2.24, "over_the_bare_film's": 0.573, "quanta_with_the_chemical_potential_shifted_by_eV": {"-0.2": 1.6, "-0.1": 1.94, "+0.1": 3.1, "+0.2": 3.02}, "conductivity_over_the_bulk's_if_all_states_had_one_lifetime": 0.707}, "[11-1]": {"in_quanta_of_2e2_over_h_per_nm_of_width": 1.97, "per_area_of_the_cross_section_per_fOhm_m2": 0.141, "the_bulk's_per_fOhm_m2": 0.0378, "over_the_bulk's": 3.72, "over_the_bare_film's": 0.825, "quanta_with_the_chemical_potential_shifted_by_eV": {"-0.2": 1.53, "-0.1": 2.03, "+0.1": 2.99, "+0.2": 3.22}, "conductivity_over_the_bulk's_if_all_states_had_one_lifetime": 1.79}}, "density_of_states_at_the_chemical_potential_per_eV_and_atom_of_the_conductor": 0.401, "the_bulk's_density_of_states": 0.0478, "mean_of_the_two_faces'_work_functions_eV": 4.56, "adsorption_energy_eV_per_atom": -1.03, "moments_in_the_atoms'_spheres_muB": "none"}, "RPBE": {"lengths_scaled_by": 1.0047, "ballistic_conductance_along": {"[1-10]": {"in_quanta_of_2e2_over_h_per_nm_of_width": 2.12, "per_area_of_the_cross_section_per_fOhm_m2": 0.15, "the_bulk's_per_fOhm_m2": 0.0644, "over_the_bulk's": 2.32, "over_the_bare_film's": 0.6, "quanta_with_the_chemical_potential_shifted_by_eV": {"-0.2": 1.46, "-0.1": 1.67, "+0.1": 3.01, "+0.2": 3.13}, "percent_in_the_up_spin": 49, "conductivity_over_the_bulk's_if_all_states_had_one_lifetime": 0.73}, "[11-1]": {"in_quanta_of_2e2_over_h_per_nm_of_width": 2.29, "per_area_of_the_cross_section_per_fOhm_m2": 0.162, "the_bulk's_per_fOhm_m2": 0.0364, "over_the_bulk's": 4.43, "over_the_bare_film's": 0.998, "quanta_with_the_chemical_potential_shifted_by_eV": {"-0.2": 1.54, "-0.1": 1.73, "+0.1": 2.8, "+0.2": 3.35}, "percent_in_the_up_spin": 48, "conductivity_over_the_bulk's_if_all_states_had_one_lifetime": 2.32}}, "density_of_states_at_the_chemical_potential_per_eV_and_atom_of_the_conductor": 0.435, "the_bulk's_density_of_states": 0.0503, "mean_of_the_two_faces'_work_functions_eV": 4.35, "adsorption_energy_eV_per_atom": -0.56, "moments_in_the_atoms'_spheres_muB": {"least": -0.02, "most": 0.15, "sum": 0.18}}, "PBEsol+SOC": {"lengths_scaled_by": 0.9912, "ballistic_conductance_along": {"[1-10]": {"in_quanta_of_2e2_over_h_per_nm_of_width": 2.12, "per_area_of_the_cross_section_per_fOhm_m2": 0.152, "the_bulk's_per_fOhm_m2": 0.0602, "over_the_bulk's": 2.52, "over_the_bare_film's": 0.576, "quanta_with_the_chemical_potential_shifted_by_eV": {"-0.2": 1.61, "-0.1": 1.92, "+0.1": 3.07, "+0.2": 2.99}, "conductivity_over_the_bulk's_if_all_states_had_one_lifetime": 0.83}, "[11-1]": {"in_quanta_of_2e2_over_h_per_nm_of_width": 1.98, "per_area_of_the_cross_section_per_fOhm_m2": 0.142, "the_bulk's_per_fOhm_m2": 0.0344, "over_the_bulk's": 4.12, "over_the_bare_film's": 0.851, "quanta_with_the_chemical_potential_shifted_by_eV": {"-0.2": 1.53, "-0.1": 2.0, "+0.1": 2.84, "+0.2": 3.1}, "conductivity_over_the_bulk's_if_all_states_had_one_lifetime": 2.11}}, "density_of_states_at_the_chemical_potential_per_eV_and_atom_of_the_conductor": 0.407, "the_bulk's_density_of_states": 0.0472}}, "agreement_on_the_conductance_per_area": {"[1-10]": {"range_across_methods_as_percent_of_their_mean": 4, "it_is": "above the bulk's in every method"}, "[11-1]": {"range_across_methods_as_percent_of_their_mean": 15, "it_is": "above the bulk's in every method"}}, "inside_the_film": {"about": "In r²SCAN. The shares of the conductance along [1-10] weigh each state by its projections on the atoms' spheres, which favour d orbitals.", "layers": 10, "spacings_of_the_top_layers_in_the_bulk_and_here_A": [[0.363, 0.048], [1.827, 1.955], [0.363, 0.44]], "the_cover": {"atoms_per_nm2": 3.4, "height_over_the_conductor's_highest_atom_A": 0.99, "bonds_within_1.25_times_its_shortest_A": {"P": [1.72], "Nb": [2.06, 2.08]}, "percent_of_the_conductance": 1.1}, "percent_of_the_conductance_by_layer_from_the_top": [["Nb2", 23.3], ["P2", 1.6], ["Nb2", 12.7], ["P2", 0.9], ["Nb2", 10.8], ["P2", 0.7], ["Nb2", 10.8], ["P2", 0.8], ["Nb2", 35.1], ["P2", 2.1]]}, "structure_in_r²SCAN": {"repeat_A": [[4.7377, 0.0, 0.0], [0.0, 6.2069, 0.0]], "currents'_directions": {"[1-10]": [1.0, 0.0, 0.0], "[11-1]": [0.0, -1.0, 0.0]}, "atoms_A": [["P", 1.13, 5.809, 7.47], ["P", 2.45, 2.702, 7.468], ["Nb", 3.546, 0.5, 7.973], ["Nb", 0.03, 3.607, 7.963], ["P", 3.594, 4.931, 9.711], ["P", -0.002, 1.831, 9.704], ["Nb", 1.211, 5.825, 10.045], ["Nb", 2.377, 2.723, 10.042], ["P", 1.208, 4.034, 11.911], ["P", 2.396, 0.936, 11.905], ["Nb", 3.588, 4.926, 12.258], ["Nb", 0.018, 1.821, 12.254], ["P", 3.55, 3.142, 14.044], ["P", 0.051, 0.046, 14.056], ["Nb", 1.204, 4.02, 14.505], ["Nb", 2.403, 0.9, 14.476], ["P", 1.464, 2.28, 16.369], ["P", 2.382, 5.336, 16.523], ["Nb", 3.782, 3.202, 16.489], ["Nb", 0.005, 0.076, 16.499], ["N", 0.242, 1.88, 17.515]], "their_moments_muB": [0.0, 0.0, -0.01, -0.02, 0.0, 0.0, -0.01, 0.0, 0.0, 0.0, -0.01, 0.0, 0.0, 0.0, -0.04, 0.02, 0.0, -0.01, 0.14, 0.33, 0.0]}, "notes_on_the_results": {"doubts": ["It has moments in r²SCAN, unlike the bulk in these runs. r²SCAN tends to overestimate a metal's moments, so they may be too large or spurious.", "The methods differ by over half on the largest moment, which is part of their spread.", "In PBEsol the conductance changes by over half within 0.1 eV of the chemical potential, so a small error in the levels would move it much."]}, "run_times": ["r²SCAN relaxation of a bulk crystal, in VASP, 2 runs (4 atoms): 45 to 303 s each on 16 vCPUs (AMD EPYC, Intel Xeon).", "r²SCAN bands of a bulk crystal, in VASP (4 atoms): 7,764 s on 32 vCPUs (AMD EPYC).", "PBEsol relaxation of a bulk crystal, in VASP, 2 runs (4 atoms): 20 to 93 s each on 16 vCPUs (AMD EPYC).", "PBEsol bands of a bulk crystal, in VASP (4 atoms): 2,304 s on 32 vCPUs (AMD EPYC).", "RPBE relaxation of a bulk crystal, in VASP, 2 runs (4 atoms): 23 to 115 s each on 16 vCPUs (AMD EPYC).", "RPBE bands of a bulk crystal, in VASP (4 atoms): 3,705 s on 32 vCPUs (AMD EPYC).", "PBEsol bands with spin–orbit coupling of a bulk crystal, in VASP (4 atoms): 16,345 s on 32 vCPUs (Intel Xeon).", "PBEsol relaxation of a film, in VASP, 10 runs (20 to 21 atoms): 226 to 2,921 s each on 32 vCPUs (AMD EPYC, Intel Xeon).", "r²SCAN relaxation of a film, in VASP, 5 runs (20 to 21 atoms): 1,947 to 3,599 s each on 32 vCPUs (AMD EPYC, Intel Xeon).", "r²SCAN single point of a film, in VASP, 9 runs (20 to 21 atoms): 1,345 to 4,500 s each on 32 vCPUs (AMD EPYC, Intel Xeon).", "r²SCAN bands of a film, in VASP, 2 runs (20 to 21 atoms): 5,839 to 11,118 s each on 32 vCPUs (AMD EPYC, Intel Xeon).", "r²SCAN single point of a bulk crystal, in VASP (4 atoms): 1,030 s on 16 vCPUs (AMD EPYC).", "PBEsol bands of a film, in VASP, 2 runs (20 to 21 atoms): 2,132 to 4,494 s each on 32 vCPUs (AMD EPYC, Intel Xeon).", "PBEsol single point of a film, in VASP, 3 runs (20 to 21 atoms): 741 to 1,682 s each on 32 vCPUs (AMD EPYC, Intel Xeon).", "PBEsol single point of a bulk crystal, in VASP (4 atoms): 200 s on 16 vCPUs (Intel Xeon).", "RPBE bands of a film, in VASP, 2 runs (20 to 21 atoms): 3,518 to 7,938 s each on 32 vCPUs (AMD EPYC).", "RPBE single point of a film, in VASP, 3 runs (20 to 21 atoms): 709 to 1,715 s each on 32 vCPUs (AMD EPYC, Intel Xeon).", "RPBE single point of a bulk crystal, in VASP (4 atoms): 369 s on 16 vCPUs (AMD EPYC).", "PBEsol bands with spin–orbit coupling of a film, in VASP, 2 runs (20 to 21 atoms): 5,142 to 13,059 s each on 32 vCPUs (AMD EPYC).", "PBEsol relaxation of a film, in VASP, which ended unfinished (21 atoms): 3,981 s on 32 vCPUs (AMD EPYC).", "r²SCAN relaxation of a molecule, in VASP, 2 runs (2 atoms): 21 to 35 s each on 16 vCPUs (AMD EPYC).", "r²SCAN single point of a molecule, in VASP (2 atoms): 20 s on 16 vCPUs (AMD EPYC).", "PBEsol relaxation of a molecule, in VASP, 2 runs (2 atoms): 8 to 25 s each on 16 vCPUs (AMD EPYC, Intel Xeon).", "PBEsol single point of a molecule, in VASP (2 atoms): 11 s on 16 vCPUs (AMD EPYC).", "RPBE relaxation of a molecule, in VASP, 2 runs (2 atoms): 7 to 18 s each on 16 vCPUs (AMD EPYC, Intel Xeon).", "RPBE single point of a molecule, in VASP (2 atoms): 19 s on 16 vCPUs (AMD EPYC)."]}